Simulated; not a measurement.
{"material": "amorphous Sb₁₂Ge₁₁Te₇₇", "family": "infrared chalcogenide glasses", "design": {"base": "Te", "second": "Ge", "second_percent": 11, "third": "Sb", "third_percent": 12, "fourth": null, "fourth_percent": 0}, "nominal_atomic_percent": {"Ge": 11.0, "Sb": 12.0, "Te": 77.0}, "method": "One cell of this glass, which learned potentials quenched from the melt and DFT then relaxed. One cell's values scatter about the glass's. The melts were cooled under a load, which was chosen to bring six trial glasses near their measured densities. So fast a quench leaves more disorder than a real glass has, and the composition may really crystallise or unmix. VASP then calculated the cells in r²SCAN+rVV10 at one k-point, without spin. A cell counts as relaxed if no force is over 0.15 eV/Å. A learned potential proposes how the ions follow a strain or a field, and directions in which it slides are pinned. That can leave one cell's modulus a fifth too high. The moduli are Voigt's averages, an upper bound. Neighbours are counted within 0.4 Å of the sum of their covalent radii but not across four-membered rings, and their means are over the atoms. The mean bond length averages each kind of bond's median. The formation energy is from the elements' crystals and molecules, whose runs had their own cutoff and k-meshes, with no correction. The electrons' responses are plain r²SCAN's. The spectrum is of independent electrons on a finer mesh, with the empty bands raised by HSE06's shift. Tauc's line is fitted where α is 100,000 to 400,000 per cm. The index is at 1550 nm, from that spectrum alone. The index leaves out the defects' absorption, below the Tauc gap or under 0.25 eV in r²SCAN. A nearly gapless cell's index can be a fifth from the others'.", "check_against_measurements": {"summary": "Against measurements on chalcogenide films and glasses, this method's mean error, and its root-mean-square error in a change, were: density 3% low and 4% (32 cases, and 1 with no value); Young's modulus 14% low and 20% (32 cases); index 7% high and 11% (18 cases); dielectric constant κ 4% high and 24% (8 cases, and 2 with no value); Tauc gap 22% low and 29% (27 cases). Over amorphous materials of all sorts, they were 1% high and 2% for 50 bond lengths, and 1% high and 13% for 53 coordination numbers. Between like materials the Tauc gap did no better than predicting no change. There were too few cases to judge dielectric constant κ. No formation energy or thermal conductivity was compared.", "properties": {"density": {"bar": "met", "least_change_taken_as_resolved": "10%"}, "Young's modulus": {"bar": "missed, with an error in a change of 20%, against a bar of 13% and 44% for predicting no change", "least_change_taken_as_resolved": "22%"}, "refractive index": {"bar": "missed, with an error in a change of 11%, against a bar of 3.5% and 22% for predicting no change", "least_change_taken_as_resolved": "13%"}, "mean bond length": {"bar": "missed, with an error in a change of 2.7% among films, against a bar of 2% and 22% for predicting no change", "least_change_taken_as_resolved": "4%"}, "mean coordination number": {"bar": "missed, with an error in a change of 13% (15% among films), against a bar of 10% and 69% for predicting no change", "least_change_taken_as_resolved": "17%"}}, "failed": {"Tauc gap, between like materials": "an error in a change of 29%, against a bar of 9% and 24% for predicting no change"}}, "atoms_in_the_cell": {"Ge": 11, "Sb": 12, "Te": 77}, "density_g_per_cm3": 5.571, "youngs_modulus_gpa": 19.085, "mean_coordination": 2.46, "mean_bond_length_angstrom": 2.774, "formation_energy_ev_per_atom": 0.057, "refractive_index": 4.719, "tauc_gap_ev": 0.538, "bulk_modulus_gpa": 16.088, "shear_modulus_gpa": 7.327, "electronic_dielectric_constant": 16.87, "hse06_gap_between_levels_at_gamma_ev": 0.728, "failures": [], "structure_from_the_learned_potential": {"cubic_cell_side_angstrom": 15.045, "positions_angstrom": {"Ge": [[6.852, 6.088, 9.404], [9.646, 8.743, 4.2], [3.806, 14.525, 5.438], [0.242, 1.205, 4.787], [12.039, 13.508, 9.274], [13.052, 4.65, 10.443], [2.848, 10.329, 0.031], [6.955, 0.165, 5.769], [3.725, 7.937, 5.523], [5.511, 9.595, 8.528], [11.246, 11.0, 7.245]], "Sb": [[5.009, 3.28, 0.709], [8.175, 3.704, 6.687], [2.206, 13.095, 2.358], [9.481, 2.846, 0.109], [1.26, 6.851, 9.594], [11.429, 6.177, 13.791], [10.112, 7.093, 8.424], [14.982, 12.881, 5.965], [7.232, 14.912, 1.479], [8.347, 8.739, 0.619], [2.276, 6.271, 1.501], [13.194, 4.282, 3.989]], "Te": [[12.962, 9.214, 6.442], [12.93, 1.735, 5.859], [5.608, 9.667, 5.915], [7.028, 11.515, 0.409], [7.346, 8.09, 3.236], [9.033, 3.366, 10.937], [9.202, 0.934, 6.81], [4.202, 5.341, 5.567], [2.579, 12.032, 5.053], [2.342, 7.909, 14.197], [14.561, 13.683, 9.926], [4.476, 14.988, 14.193], [9.472, 5.834, 0.738], [4.931, 0.213, 11.45], [1.444, 14.534, 14.28], [13.775, 5.11, 0.03], [7.2, 13.456, 3.852], [13.769, 6.655, 2.31], [1.253, 2.223, 11.225], [11.896, 13.453, 6.635], [7.56, 2.142, 13.156], [11.035, 6.765, 5.288], [3.657, 1.498, 2.625], [8.743, 6.994, 10.967], [10.397, 9.698, 13.205], [7.687, 2.609, 2.355], [6.526, 3.478, 9.473], [6.043, 8.127, 14.139], [10.602, 4.255, 8.339], [7.882, 10.499, 9.094], [5.623, 2.293, 5.064], [12.454, 2.651, 1.767], [11.124, 11.117, 9.854], [4.195, 4.852, 12.157], [3.529, 11.24, 9.01], [2.584, 9.931, 11.267], [6.485, 5.389, 13.594], [3.461, 11.948, 13.095], [7.249, 10.716, 11.796], [1.813, 8.797, 7.11], [1.728, 0.56, 6.874], [12.196, 7.376, 10.725], [11.69, 3.594, 12.616], [5.472, 13.934, 7.491], [13.819, 11.908, 12.706], [12.995, 9.665, 14.247], [13.801, 1.764, 10.053], [3.154, 4.588, 8.087], [9.048, 10.65, 5.885], [1.168, 1.722, 1.016], [0.656, 11.011, 1.26], [11.294, 9.261, 2.192], [0.429, 7.1, 5.287], [14.937, 11.373, 8.412], [11.134, 11.984, 1.998], [14.186, 5.915, 7.806], [8.412, 14.531, 9.499], [7.859, 13.426, 12.121], [7.585, 6.696, 6.989], [13.565, 14.141, 14.249], [0.9, 3.536, 3.703], [4.681, 10.716, 1.851], [4.774, 7.506, 9.999], [10.865, 0.456, 10.442], [0.69, 3.561, 7.467], [9.991, 12.264, 14.409], [11.305, 0.774, 3.587], [2.296, 8.564, 3.381], [9.687, 4.513, 4.302], [2.532, 14.824, 10.234], [14.586, 8.842, 10.751], [10.029, 15.005, 0.867], [0.31, 5.151, 11.761], [13.73, 10.883, 4.375], [4.925, 5.673, 2.281], [14.718, 14.369, 3.015], [2.5, 3.859, 14.327]]}}, "structure_relaxed_by_dft": {"cubic_cell_side_angstrom": 15.329, "positions_angstrom": {"Ge": [[6.982, 6.39, 9.715], [9.872, 8.853, 4.159], [3.874, 14.747, 5.478], [0.332, 1.26, 4.781], [12.396, 13.811, 9.233], [13.413, 4.687, 10.903], [2.829, 10.34, 0.004], [6.979, 0.218, 5.888], [3.702, 8.046, 5.634], [5.608, 9.804, 8.646], [11.4, 11.303, 7.102]], "Sb": [[5.094, 3.516, 0.945], [8.515, 3.976, 6.998], [2.701, 13.18, 2.454], [9.711, 2.884, 0.255], [1.026, 7.023, 9.86], [11.543, 6.23, 14.178], [10.45, 7.157, 8.923], [15.217, 13.112, 5.746], [7.285, 0.09, 1.608], [8.236, 8.923, 0.557], [2.154, 6.444, 1.69], [13.577, 4.306, 4.151]], "Te": [[13.154, 9.506, 6.363], [13.363, 1.696, 5.939], [5.683, 9.68, 6.008], [6.986, 11.541, 0.505], [7.558, 8.109, 3.224], [8.989, 3.336, 11.391], [9.268, 0.939, 6.886], [4.194, 5.452, 5.75], [2.651, 12.231, 5.135], [2.035, 7.975, 14.605], [14.964, 14.153, 9.709], [4.387, 0.212, 14.383], [9.456, 5.781, 0.673], [5.134, 15.007, 11.81], [1.345, 14.835, 14.225], [13.856, 5.162, 0.158], [7.177, 13.834, 3.94], [13.975, 6.69, 2.46], [1.156, 1.902, 12.0], [12.176, 13.748, 6.566], [7.676, 2.175, 13.658], [11.235, 6.952, 5.429], [4.032, 1.576, 2.894], [8.899, 7.199, 11.292], [10.931, 9.938, 13.395], [7.863, 2.748, 2.478], [6.576, 3.771, 9.993], [6.025, 8.115, 14.352], [10.77, 4.28, 8.741], [8.049, 10.655, 9.107], [5.544, 2.318, 5.174], [12.614, 2.732, 1.949], [11.37, 11.44, 9.733], [4.375, 4.463, 12.619], [3.876, 11.663, 9.267], [2.321, 10.567, 11.261], [6.632, 5.343, 13.997], [3.753, 11.75, 13.344], [7.555, 10.891, 11.8], [1.832, 8.9, 7.25], [1.779, 0.517, 6.838], [12.447, 7.456, 11.244], [11.983, 3.654, 13.045], [5.475, 14.303, 7.653], [14.247, 12.171, 12.653], [13.551, 9.986, 14.258], [14.048, 1.755, 10.725], [3.232, 4.736, 8.269], [9.21, 10.853, 5.753], [1.271, 1.518, 0.935], [0.805, 11.557, 1.151], [11.588, 9.333, 2.202], [0.326, 7.184, 5.626], [0.124, 11.846, 8.271], [11.262, 12.04, 1.96], [14.513, 5.796, 8.008], [8.577, 14.87, 9.486], [7.86, 13.647, 12.111], [7.907, 6.902, 7.338], [13.774, 14.376, 14.195], [0.986, 3.513, 3.597], [4.642, 10.665, 1.913], [4.823, 7.774, 10.14], [11.062, 0.355, 10.478], [0.86, 3.462, 7.687], [10.057, 12.257, 14.739], [11.511, 0.674, 3.609], [2.14, 8.687, 3.57], [9.976, 4.568, 4.595], [2.879, 0.847, 10.206], [14.365, 9.094, 10.085], [10.129, 15.184, 1.16], [0.383, 5.384, 12.103], [13.952, 11.031, 4.227], [4.882, 5.981, 2.387], [0.073, 14.833, 2.793], [2.55, 4.105, 14.839]]}}, "run_times": ["melt and quench on a learned NEP in LAMMPS, and an anneal on PET-MAD-S 1.6, 6 runs (100 atoms): 960 to 1,008 s each on 4 vCPUs (AMD EPYC).", "r²SCAN+rVV10 relaxation in VASP, 6 runs (100 atoms): 804 to 2,052 s each on 16 vCPUs (AMD EPYC, Intel Xeon).", "r²SCAN response to a field in VASP, with no result, 3 runs: 73 to 125 s each on 16 vCPUs (AMD EPYC, Intel Xeon).", "r²SCAN+rVV10 elastic constants in VASP, 6 runs (100 atoms): 898 to 2,511 s each on 16 vCPUs (AMD EPYC, Intel Xeon).", "HSE06 levels in VASP, 4 runs (100 atoms): 205 to 276 s each on 16 vCPUs (AMD EPYC, Intel Xeon).", "r²SCAN optical spectrum in VASP, 4 runs (100 atoms): 621 to 1,016 s each on 16 vCPUs (AMD EPYC, Intel Xeon).", "r²SCAN response to a field in VASP (100 atoms): 3,519 s on 16 vCPUs (AMD EPYC).", "r²SCAN+rVV10 force constants in VASP (100 atoms): 624 s on 16 vCPUs (AMD EPYC)."]}